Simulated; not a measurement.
{"formula": "Ba2IrO3", "space_group": "Immm", "property": "relaxed structure and formation energy", "method": {"name": "r²SCAN", "program": "dft", "known_error": "On oxides and halides in our tests, it missed measured formation enthalpies by 0.07 eV per atom and volumes by 1% on average. Its competing phases and elements may have used any of our builds. Put on one zero, their energies agreed within 0.13 meV per atom in nine of ten, but about one magnetic run in fifty ended in another state."}, "notes": ["A learned potential took the relaxation's first steps, and DFT finished it. No distortion of lower symmetry was looked for, except any that an order of spins or orbitals brings, so the crystal may be unstable against one.", "The values with spin–orbit coupling rest on a further run, with no atom moved. All the others leave it out.", "The hull is built from a list of measured and predicted phases of these elements, in the same method. Most of those were relaxed by a learned potential and then loosely by DFT, which in a few left the potential's cell as it was.", "In our tests the cohesive energies of 22 transition metals missed by 0.4 eV per atom on average, and a compound carries its elements' errors in proportion.", "The states at the Fermi level are averaged over about 0.1 eV.", "A label such as O1 counts that element's sites, in the structure's order.", "The formation energy is relative to bcc Ba, fcc Ir and O₂ molecules.", "Our list of phases has no other structure of this formula, so none was compared.", "This is the lowest state found from seven collinear starts. The list's distances and energies, per Ir, are from rougher runs with fewer k-points, on the structure relaxed from parallel spins."], "structure": {"cell": {"a": 3.887, "b": 4.021, "c": 13.399}, "sites": [["Ba", "4i", 0, 0, 0.3537], ["Ir", "2a", 0, 0, 0], ["O", "2b", 0, 0.5, 0.5], ["O", "4i", 0, 0, 0.1557]], "relaxed_in": "r²SCAN", "before_relaxation": {"source": "a calculated one from the Alexandria database", "space_group": "Immm", "cell": {"a": 3.921, "b": 4.076, "c": 13.577}, "sites": [["Ba", "4i", 0, 0, 0.3534], ["Ir", "2a", 0, 0, 0], ["O", "2b", 0, 0.5, 0.5], ["O", "4i", 0, 0, 0.1558]]}}, "values": {"formation_energy_eV_per_atom": -2.121, "energy_above_hull_meV_per_atom": 63, "cohesive_energy_eV_per_atom": 5.41, "band_gap_eV": 0.0, "states_at_fermi_level_per_eV_per_atom": 0.27, "unenhanced_sommerfeld_coefficient_mJ_per_K2_per_mol_of_atoms": 0.63, "density_g_per_cm3": 8.17, "volume_Å3_per_atom": 17.45, "magnetic_order": "none", "list_of_orders": [{"order": "no moments", "energy_meV_per_magnetic_atom": 0}, {"order": "spins opposed in all of the Ir–Ir pairs at 4.02 Å (0.3 μB on Ir)", "energy_meV_per_magnetic_atom": 3.1}], "formation_energy_with_spin_orbit_eV_per_atom": -2.121, "band_gap_with_spin_orbit_eV": 0.0, "states_at_fermi_level_with_spin_orbit_per_eV_per_atom": 0.34, "dimensions_of_bonding": 3, "is_polar": false, "nearest_neighbours_Å": {"Ir–O": 1.94, "Ba–O": 2.65}, "neighbours": {"Ba": "7 O (1 at 2.65, 4 at 2.80 and 2 at 2.81 Å)", "Ir": "4 O (2 at 1.94 and 2 at 2.09 Å) [IrO₄ square]", "O1": "2 Ir at 1.94 Å (180° apart) and 4 Ba at 2.81 Å", "O2": "1 Ir at 2.09 Å and 5 Ba (1 at 2.65 and 4 at 2.80 Å)"}, "shortest_distances_of_other_pairs_Å": {"Ba–Ir": 3.41, "Ba–Ba": 3.89, "Ir–Ir": 3.89}, "lowest_mixture_of_other_formulas": [{"formula": "Ba4IrO6", "space_group": "R-3c", "share_of_atoms": 0.917, "formation_energy_eV_per_atom": -2.383, "structure_is_from": "the Materials Project"}, {"formula": "Ir", "share_of_atoms": 0.083}], "energy_above_that_mixture_meV_per_atom": 63}, "notes_on_the_results": {"notes": ["Through its 7 O, Ba shares faces with 2 Ba, edges with 7 Ba and 4 Ir, and corners with 6 Ba and 1 Ir. Through its 4 O, Ir shares edges with 8 Ba, and corners with 2 Ba and 2 Ir (Ir–O–Ir 180°)."]}, "run_times": {"relaxation_and_ground_state": ["The learned potential PET-MAD, first guess at the structure, which DFT may not use (6 atoms): 13 s on 4 vCPUs (AMD EPYC).", "r²SCAN single point, 15 runs: from 4 s (6 atoms, 192 k-points, light settings) to 89 s (12 atoms, 480 k-points, spin-polarised) on 4 vCPUs, summing to 4.7 min.", "r²SCAN single point (24 atoms, 60 k-points, spin-polarised, light settings): 17 s on 16 vCPUs (AMD EPYC).", "r²SCAN single point (12 atoms, 480 k-points, spin-polarised): 4 s on one H100 GPU.", "r²SCAN relaxation, 2 runs (6 atoms, 392 k-points, spin-polarised, 5 steps): 22 s each on 4 vCPUs (Intel Xeon).", "r²SCAN relaxation, 2 runs (12 atoms, 4 steps): 4 s (200 k-points, spin-polarised) and 4 s (480 k-points) on one H100 GPU.", "r²SCAN single point with band energies (6 atoms, 392 k-points, bands at 327 k-points): 23 s on 4 vCPUs (Intel Xeon Platinum 8259CL).", "r²SCAN single point with density of states (6 atoms, 243 k-points, 1,944-point k-mesh for the density of states): 9 s on 4 vCPUs (Intel Xeon).", "r²SCAN+SOC single point with density of states (6 atoms, 243 k-points, 1,944-point k-mesh for the density of states): 26 s on 16 vCPUs (AMD EPYC).", "Together these used 36 vCPU-minutes and 11 s of an H100."]}}